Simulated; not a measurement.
{"formula": "Ba6PtRu2O12Cl2", "space_group": "P-3m1", "property": "dielectric response", "method": {"name": "r²SCAN finite displacements for the vibrations and the Born charges, by forces and Berry phases, and HSE06 perturbation theory for the electronic permittivity, at 0 K, in its magnetic order and averaged over that order's domains", "program": "dft", "known_error": "In our tests of this method on magnetic insulators in which HSE06 gave a value, most of them with a U, the electronic permittivity was typically 5% from the measured one (12 crystals, whose mean errors reached 10%), and the static one typically 7% (15, many measured at room temperature, whose mean errors reached 21%), but no tested crystal had a moment on a 4d or 5d metal."}, "notes": ["Perturbation theory here doesn't take r²SCAN with spin, so the electronic permittivity is HSE06's, on the same structure.", "The indices and the reflectance, at normal incidence, hold well below the gap and above the vibrations, and the polarisability is by Clausius and Mossotti's relation. A single permittivity is a mean over directions, and the single index and the reflectance follow from the mean electronic permittivity. The principal indices are listed lowest first, and the birefringence is their spread.", "Tensors have x along a and y in the plane of a and b, and a Born tensor is that of the atom at its site's listed position, with a row for each direction of the field. An element's sites are numbered in the structure's order.", "The listed frequencies are harmonic, at Γ and transverse, with each degenerate set given once. Stability away from Γ wasn't calculated.", "The values leave out spin–orbit coupling.", "The remaining notes are on the crystal's structure and ground state.", "The magnetic orders were compared without spin–orbit coupling, which is strong on Ru, and can change which is lowest.", "r²SCAN can choose the wrong magnetic order, or give one to a crystal that really has none."], "caution": "Some of these results are doubtful; see the notes after them.", "values": {"static_permittivity": 14.0, "electronic_permittivity": 3.71, "ionic_permittivity": 10.3, "refractive_index": 1.93, "principal_refractive_indices": [1.907, 1.936, 1.936], "birefringence": 0.029, "reflectance_below_the_gap": 0.1, "electronic_polarisability_Å3_per_formula_unit": 50.4, "static_permittivity_tensor": [[16.4, 0, 0], [0, 16.4, 0], [0, 0, 9.36]], "electronic_permittivity_tensor": [[3.75, 0, 0], [0, 3.75, 0], [0, 0, 3.64]], "born_charges_e": [{"site": "Ba1", "mean": 2.55, "tensor": [[3.14, 0, 0], [0, 3.14, 0], [0, 0, 1.38]]}, {"site": "Ba2", "mean": 3.31, "tensor": [[2.84, 0, 0], [0, 2.84, 0], [0, 0, 4.25]]}, {"site": "Ba3", "mean": 2.71, "tensor": [[3.06, 0, 0], [0, 3.06, 0], [0, 0, 1.99]]}, {"site": "Pt", "mean": 1.77, "tensor": [[1.48, 0, 0], [0, 1.48, 0], [0, 0, 2.33]]}, {"site": "Ru", "mean": 4.13, "tensor": [[4.29, 0, 0], [0, 4.29, 0], [0, 0, 3.8]]}, {"site": "O1", "mean": -1.8, "tensor": [[-2.18, 0.54, 0.12], [0.54, -1.56, -0.07], [0.13, -0.08, -1.65]]}, {"site": "O2", "mean": -2.24, "tensor": [[-2.94, 0.83, -1.28], [0.83, -1.98, 0.74], [-0.9, 0.52, -1.8]]}, {"site": "Cl", "mean": -1.46, "tensor": [[-1.08, 0, 0], [0, -1.08, 0], [0, 0, -2.22]]}], "infrared_active_frequencies_cm-1": [65, 70, 79, 97, 104, 115, 115, 133, 172, 234, 257, 301, 342, 357, 395, 504, 551, 613, 627, 745], "permittivity_that_each_adds": [0.72, 0.4, 0.34, 1.74, 0.8, 3.7, 0.11, 0.32, 0.72, 0.03, 0.04, 0.12, 0.09, 0.17, 0.01, 0.1, 0.21, 0.05, 0.54, 0.08], "other_optical_frequencies_cm-1": [30, 65, 75, 85, 86, 100, 103, 111, 114, 123, 177, 197, 208, 209, 278, 300, 322, 347, 372, 505, 586, 620, 628, 773], "highest_polar_longitudinal_frequency_cm-1": 775}, "structure": {"cell": {"a": 5.825, "c": 15.143}, "sites": [["Ba", "2d", "1/3", "2/3", 0.081], ["Ba", "2d", "1/3", "2/3", 0.3644], ["Ba", "2d", "1/3", "2/3", 0.7863], ["Pt", "1a", 0, 0, 0], ["Ru", "2c", 0, 0, 0.1816], ["O", "6i", 0.1517, 0.8483, 0.9133], ["O", "6i", 0.1609, 0.8391, 0.2424], ["Cl", "2d", "1/3", "2/3", 0.5775]], "relaxed_in": "r²SCAN", "starting_structure": "a measured one from the Crystallography Open Database"}, "ground_state": {"method": "r²SCAN", "program": "dft", "energy_above_hull_meV_per_atom": 1, "magnetic_order": "antiferromagnetic"}, "notes_on_the_results": {"notes": ["Of the 10.3 that the ions add to the mean permittivity, 3.70 comes from the vibration at 115 cm⁻¹ (kinetic energy 58% Ba, 18% Pt and 17% O) and 1.74 from that at 97 cm⁻¹ (48% O, 35% Ba and 11% Ru). The lowest vibration that adds 0.1 or more is at 65 cm⁻¹ (52% Cl and 35% Ba), and adds 0.72. The polar vibrations' mean frequency, weighted by what each adds and taken over inverse squares, is 107 cm⁻¹.", "The lowest optical vibration's kinetic energy is 52% Ba, 25% O and 21% Ru, and the highest one's 93% O.", "Where the gap without exact exchange is narrow or closed, as it is here, HSE06's electronic permittivity can be far off.", "The structure's symmetry forbids piezoelectricity.", "For comparison, the crystal was relaxed again and calculated wholly in PBEsol, with a U of 3.5 eV on Ru. Its volume there is 2.9% smaller. Its gap on the k-mesh is then 1.21 eV. That gives a mean electronic permittivity of 4.38 and a static one of 15.7, with the lowest vibration at 27 cm⁻¹. That relaxation, and any run in PBEsol with phonons or Berry phases, count in this record's times, but not in its values.", "The remaining notes are on the crystal's structure and ground state.", "A non-collinear magnetic order, of which none was calculated, is likely to be lower.", "Without a U, the gap in r²SCAN of a compound with moments on an open d shell can be several times too narrow."]}, "run_times": {"this_property": ["r²SCAN finite-difference Γ-point phonons with their ground state (46 atoms, 36 k-points, spin-polarised): 28 min on 16 vCPUs (AMD EPYC).", "r²SCAN single point with Berry-phase polarisation, 43 runs (46 atoms, 196 k-points, spin-polarised): 76 s to 7.8 min each on 16 vCPUs (AMD EPYC), summing to 4.2 h.", "HSE06 single point (46 atoms, 15 k-points, spin-polarised): 1.9 min on 16 vCPUs (AMD EPYC).", "HSE06 DFPT permittivity and Born charges with their ground state (46 atoms, 15 k-points, further k-points of its own for the field's response, spin-polarised): 29 min on 32 vCPUs (AMD EPYC).", "PBEsol+U single point, 2 runs (46 atoms, spin-polarised): 14 s (15 k-points) and 25 s (48 k-points) on 16 vCPUs (AMD EPYC).", "PBEsol+U relaxation (46 atoms, 15 k-points, spin-polarised, 7 steps): 29 s on 16 vCPUs (AMD EPYC).", "PBEsol+U single point with band energies, 2 runs (46 atoms, 48 k-points, spin-polarised): 50 s (bands at 30 k-points) and 65 s (bands at 41 k-points) on 16 vCPUs.", "PBEsol+U DFPT Γ-point phonons, permittivity and Born charges with their ground state (46 atoms, 36 k-points, further k-points of its own for the field's response, spin-polarised): 10 min on 16 vCPUs (AMD EPYC).", "Together these used 94 vCPU-hours."]}}